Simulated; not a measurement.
{"formula": "C2H3N", "space_group": "Cmc2_1", "property": "band gap", "method": {"name": "HSE06, without phonons or spin–orbit coupling, but for the values that name the coupling", "program": "dft", "known_error": "In our tests on crystals of molecules or rare-gas atoms, HSE06's gap was 2 to 4.6 eV narrower than our G₀W₀'s and 3.8 narrower than one measured band gap, though 0.3 above one edge of absorption."}, "notes": ["Coordinates of k are in the reciprocal axes of the conventional cell."], "caution": "The crystal's structure or ground state is in some doubt; see the notes after the results.", "values": {"band_gap_eV": 7.9, "gap_type": "indirect", "valence_top_at": "zone-boundary point k = (1, 0, 0)", "conduction_bottom_at": "Γ", "least_direct_gap_eV": 8.18, "least_direct_gap_at": "Γ", "band_gap_with_spin_orbit_eV": 7.9}, "structure": {"cell": {"a": 5.805, "b": 5.113, "c": 7.587}, "sites": [["C", "4a", 0, 0.0627, 0], ["C", "4a", 0, 0.2761, 0.1241], ["H", "4a", 0, 0.1232, 0.5709], ["H", "8b", 0.1531, 0.0746, 0.9168], ["N", "4a", 0, 0.4468, 0.2239]], "relaxed_in": "r²SCAN+rVV10", "starting_structure": "a measured one from the Crystallography Open Database"}, "ground_state": {"method": "r²SCAN+rVV10", "program": "dft", "energy_above_hull_meV_per_atom": 229, "band_gap_eV": 6.75, "magnetic_order": "none"}, "notes_on_the_results": {"notes": ["Spin–orbit coupling doesn't change the gap in r²SCAN on this structure, and so is taken not to change HSE06's.", "The remaining notes are on the crystal's structure and ground state.", "Its volume ends 13% smaller and its cell's a ends 6% shorter than in the measured structure from which it began. The calculation leaves out thermal and zero-point expansion.", "Another structure of this formula, in space group P2_12_12_1, made of separate C₄H₆N₂ molecules, lies 87 meV per atom below the crystal."]}, "run_times": {"this_property": ["HSE06 single point with band energies (12 atoms, 75 k-points, bands at 7 k-points): 8 s on 16 vCPUs (AMD EPYC).", "r²SCAN single point, 2 runs (12 atoms): 7 s (96 k-points) and 10 s (400 k-points) on 4 vCPUs (AMD EPYC).", "r²SCAN single point with band energies, 3 runs (12 atoms, 96 k-points): from 6 s (bands at 6 k-points) to 12 s (bands at 106 k-points) on 4 vCPUs (AMD EPYC), summing to 25 s.", "r²SCAN+SOC single point with band energies (12 atoms, 96 k-points, with a search for the band edges over many further k-points): 10 s on 16 vCPUs (AMD EPYC).", "Together these used 7.6 vCPU-minutes.", "Of these, the runs added for a study of the band edges with spin–orbit coupling (methods run: r²SCAN, r²SCAN+SOC) used 5.5 vCPU-minutes.", "A calculation may also rest on runs that weren't added for it."]}}